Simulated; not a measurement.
{"formula": "YIr3B2", "space_group": "P6/mmm", "property": "phonon spectrum", "method": {"name": "harmonic phonons by finite displacements in r²SCAN", "program": "The DFT code for the forces and phonopy 4.13 for the interpolation, with our own scripts for the force constants and sums", "known_error": "In our tests on crystals that r²SCAN makes metals without moments, the entropy at 298 K was typically 2% from the measured one and at worst 13% too low (13 crystals), the highest optical frequency at Γ, without any longitudinal shift, typically 4% and at worst 14% (14), and the zone's boundary wasn't tested."}, "notes": ["The force constants are from frozen waves at 6 distinct wavevectors, on a superlattice that is at least 10 Å across.", "The electrons are smeared by 0.15 eV, which weakens any anomaly that comes from the Fermi surface.", "The sums over the modes are given whether or not the crystal survives to each temperature, and leave out anharmonicity, thermal expansion and the electrons' part.", "The k-points can move a metal's low modes far: in our tests a denser mesh raised one by half in one metal, and made a large imaginary one real in another.", "An instability that the Fermi surface causes between the calculated wavevectors could be missed, as could a weak one to a uniform strain.", "The Debye temperature is that of a Debye spectrum with the same mean frequency, and can lie far from the usual one, which rests on the sound waves.", "The dispersion's lines are in the reciprocal axes of the conventional cell, and run from Γ up to the wave that doubles the primitive cell. A point with * is interpolated, which is least sure for the lowest branches, and can make a real mode imaginary.", "The values leave out spin–orbit coupling."], "structure": {"cell": {"a": 5.444, "c": 3.125}, "sites": [["Y", "1a", 0, 0, 0], ["Ir", "3g", 0.5, 0, 0.5], ["B", "2c", "1/3", "2/3", 0]], "relaxed_in": "r²SCAN", "starting_structure": "a measured one from the Crystallography Open Database"}, "values": {"has_imaginary_modes": false, "highest_frequency_cm-1": 726, "optical_frequencies_at_gamma_cm-1": [57, 82, 82, 126, 126, 130, 146, 146, 247, 250, 250, 481, 536, 536, 637], "frequencies_at_zone_boundary_cm-1": {"L": [54, 71, 77, 101, 108, 130, 133, 139, 168, 190, 210, 230, 389, 405, 407, 431, 601, 664], "M": [55, 69, 69, 83, 94, 126, 130, 133, 147, 155, 193, 225, 285, 415, 442, 515, 524, 580], "A": [73, 73, 79, 79, 94, 109, 109, 129, 186, 186, 213, 239, 370, 370, 436, 436, 557, 726]}, "dispersion_cm-1": {"(ζ, 0, 0)": {"ζ = 0": [0, 0, 0, 57, 82, 82, 126, 126, 130, 146, 146, 247, 250, 250, 481, 536, 536, 637], "ζ = 1/8*": [26, 26, 49, 61, 81, 82, 126, 130, 130, 150, 157, 245, 253, 264, 485, 530, 533, 631], "ζ = 1/4*": [44, 49, 74, 76, 82, 90, 128, 129, 139, 156, 174, 239, 264, 309, 496, 511, 526, 615], "ζ = 3/8*": [52, 64, 71, 82, 89, 118, 127, 131, 146, 157, 187, 230, 278, 368, 478, 513, 518, 593], "ζ = 1/2": [55, 69, 69, 83, 94, 126, 130, 133, 147, 155, 193, 225, 285, 415, 442, 515, 524, 580]}, "(ζ, ζ, 0)": {"ζ = 0": [0, 0, 0, 57, 82, 82, 126, 126, 130, 146, 146, 247, 250, 250, 481, 536, 536, 637], "ζ = 1/6*": [54, 60, 70, 75, 82, 101, 128, 129, 141, 157, 179, 236, 273, 323, 501, 503, 523, 608], "ζ = 1/4*": [59, 79, 81, 83, 83, 126, 127, 133, 144, 152, 196, 225, 300, 384, 464, 512, 525, 579], "ζ = 1/3*": [56, 84, 84, 90, 90, 125, 135, 139, 139, 145, 211, 211, 316, 425, 425, 506, 551, 551], "ζ = 1/2": [55, 69, 69, 83, 94, 126, 130, 133, 147, 155, 193, 225, 285, 415, 442, 515, 524, 580]}, "(0, 0, ζ)": {"ζ = 0": [0, 0, 0, 57, 82, 82, 126, 126, 130, 146, 146, 247, 250, 250, 481, 536, 536, 637], "ζ = 1/8*": [37, 37, 53, 61, 78, 78, 123, 123, 150, 169, 169, 242, 278, 278, 517, 517, 533, 624], "ζ = 1/4": [60, 60, 74, 74, 74, 88, 118, 118, 183, 183, 192, 232, 353, 353, 464, 464, 595, 631], "ζ = 3/8*": [71, 71, 77, 77, 88, 112, 112, 117, 185, 185, 219, 227, 401, 401, 414, 414, 568, 702], "ζ = 1/2": [73, 73, 79, 79, 94, 109, 109, 129, 186, 186, 213, 239, 370, 370, 436, 436, 557, 726]}}, "density_of_states": {"bin_width_cm-1": 40, "percent_of_modes": [1, 18, 12, 17, 10, 8, 1, 2, 2, 6, 7, 2, 3, 1, 3, 4, 2, 1, 0]}, "mean_frequency_cm-1": 241, "mean_frequency_by_element_cm-1": {"Y": 137, "Ir": 126, "B": 464}, "debye_temperature_of_the_mean_frequency_K": 461, "widest_gap_cm-1": 0, "zero_point_energy_meV_per_atom": 44.7, "vibrational_free_energy_meV_per_atom": {"50 K": 44, "100 K": 40, "200 K": 23, "298 K": -4, "600 K": -127, "1000 K": -347}, "vibrational_entropy_J_per_K_mol_atoms": {"50 K": 3.9, "100 K": 11.0, "200 K": 22.2, "298 K": 30.4, "600 K": 46.4, "1000 K": 58.8}, "isochoric_heat_capacity_J_per_K_mol_atoms": {"50 K": 7.2, "100 K": 13.3, "200 K": 19.0, "298 K": 21.5, "600 K": 23.9, "1000 K": 24.6}, "isochoric_specific_heat_at_298_K_J_per_g_K": 0.188, "mean_on_site_force_constant_N_per_m": {"Y": 110, "Ir": 230, "B": 147}, "rms_displacement_along_one_axis_at_298_K_Å": {"Y": 0.082, "Ir": 0.072, "B": 0.085}, "rms_displacement_along_one_axis_at_0_K_Å": {"Y": 0.04, "Ir": 0.03, "B": 0.062}, "rms_displacement_by_axis_at_298_K_Å": {"Y": {"c": 0.062, "perpendicular to c": 0.091}, "Ir": {"c": 0.093, "perpendicular to c": 0.059}, "B": {"c": 0.071, "perpendicular to c": 0.09}}}, "ground_state": {"method": "r²SCAN", "program": "dft", "energy_above_hull_meV_per_atom": 13, "magnetic_order": "none"}, "notes_on_the_results": {"notes": ["The zone's boundary is listed only where a wave doubles the cell. The softest mode there has 58% of its kinetic energy on Y and 41% on Ir. Y moves furthest.", "The spectrum has no gap wider than 6 cm⁻¹.", "The remaining notes are on the crystal's structure and ground state.", "The crystal's relaxation began in space group C2/m with 6 atoms in the primitive cell, and ended within 0.03 Å of the higher symmetry of space group P6/mmm."]}, "run_times": {"this_property": ["r²SCAN single point (6 atoms, 1,600 k-points): 11 s on 4 vCPUs (AMD EPYC).", "r²SCAN single point, 20 runs: from 17 s (6 atoms, 1,600 k-points) to 87 s (24 atoms, 400 k-points) on 16 vCPUs (AMD EPYC), summing to 14 min.", "phonopy, phonon spectrum and thermal properties from given force constants (6 atoms): 2 s on 4 vCPUs (AMD EPYC).", "phonopy, phonon density of states from given force constants (6 atoms): 2 s on 4 vCPUs (AMD EPYC).", "phonopy, phonon dispersion from given force constants (6 atoms): 1 s on 4 vCPUs (AMD EPYC).", "Together these used 3.8 vCPU-hours."]}}